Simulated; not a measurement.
{"formula": "MgGa2SiAs4", "space_group": "I-42m", "property": "point defect", "of": {"defect": "Mg vacancy"}, "method": {"name": "DD-RSH-CAM supercell at one k-point, with the atoms held where r²SCAN left them after a search in PBEsol, and corrected for its size", "program": "VASP 6.6.1, with our DFT code for the band gap and the permittivities, and pydefect 0.10.1 for the correction", "known_error": "This sort of defect wasn't checked systematically, but donors' levels deeper than 0.1 eV were 0.4 eV from measured ones on average, and anion vacancies' 0.2 eV."}, "notes": ["The remaining notes are on the crystal's structure and ground state.", "The gap in r²SCAN is typically 20 to 30% too narrow, by our tests."], "caution": "Some of these results are doubtful; see the notes after them.", "values": {"host_band_gap_eV": 1.71, "stable_charges": null, "transition_levels": [{"charges": "+4/+3", "above_valence_band_eV": null, "below_conduction_band_eV": null}, {"charges": "+3/-1", "above_valence_band_eV": null, "below_conduction_band_eV": null}, {"charges": "-1/-2", "above_valence_band_eV": 0.77, "below_conduction_band_eV": 0.94}]}, "structure": {"cell": {"a": 5.769, "c": 11.111}, "sites": [["Mg", "2a", 0, 0, 0], ["Ga", "4d", 0, 0.5, 0.25], ["Si", "2b", 0, 0, 0.5], ["As", "8i", 0.2341, 0.2341, 0.3751]], "relaxed_in": "r²SCAN", "starting_structure": "a calculated one from the Alexandria database"}, "ground_state": {"method": "r²SCAN", "program": "our DFT code", "energy_above_hull_meV_per_atom": 14, "magnetic_order": "none"}, "notes_on_the_results": {"notes": ["Charges from +4 to −2 were calculated, in a supercell of 48 atoms whose images lie 10.7 Å apart. There, at one mean-value k-point, away from Γ, VASP relaxed 39 defect structures with PBEsol, and then, with r²SCAN, the best at each charge that the defect held. A relaxation stops, often at its first step in the second functional, once it is predicted to gain under 4 meV more in the first or 8 meV in the second, and that gain is counted. One that runs out of steps may have up to 50 meV left. The size correction (after Kumagai and Oba) uses a static permittivity of 12.5.", "VASP then ran DD-RSH-CAM on six of the defect's structures and on the perfect cell, with the atoms held. Those are the states that were stable in r²SCAN or might become so, and the hybrid hasn't tested any other charge. The valence-band top is the perfect cell's highest level, moved by r²SCAN's step from its k-point to the true top, and the gap of 1.7 eV is DD-RSH-CAM's by our DFT code. DD-RSH-CAM's share of exact exchange falls from 100% at short range to 10% at long range, which is the inverse of the crystal's electronic permittivity, and is half way between at 0.4 Å.", "As the Fermi level rises through the gap, the defect's charge seems to go from +4 to +3, then −1, then −2. (+4/+3) isn't settled, and came out 0.22 eV above the valence-band top and 1.49 eV below the conduction-band bottom. (+3/−1) isn't settled: at a charge of 0, a further hole may well be held like the one before it, but this method can't show by how much. The charge of +3 may not be stable at all, since the state at a charge of 0 may lie lower. (−1/−2) lies 0.77 eV above the valence-band top and 0.94 eV below the conduction-band bottom.", "Counting from the valence-band top, the study from r²SCAN's energies, in HSE06's gap of 1.6 eV, has (+4/+3) at 0.07 eV; (+3/−1) unsettled at 0.10 eV; (−1/−2) at 0.75 eV. That puts (+4/+3) 1.48 eV and (−1/−2) 0.81 eV below HSE06's conduction-band bottom. That study's energy at a charge of −1 isn't plain r²SCAN's, whose self-interaction tends to spread a carrier. The trapped hole's energy is taken from its orbital, as calculated in the same structure without that carrier. Not all of that study's levels are settled.", "At a charge of −2, its 4 nearest As (at first 2.58 Å away) move about 0.25 Å inwards. At a charge of −1, with one unpaired electron and 50% of the atoms' spin on one As, its 4 nearest As (at first 2.58 Å away) move by up to 0.3 Å inwards. At a charge of +3, with one unpaired electron and 47% of the atoms' spin on one Si, one As atom nearby moves 2.4 Å, into the empty site, and then has 3 As at 2.50 to 2.54 Å. At a charge of +4, one As atom nearby moves 2.4 Å, into the empty site, and then has 3 As at 2.49 to 2.53 Å.", "With self-interaction taken out, the study in r²SCAN traps a hole 0.75 eV from the valence-band top, at a charge of −1. Methods can differ by half an eV or more on such a carrier, even on one structure.", "At a charge of 0 or above, the vacancy's holes can bond the anions around it in many ways. So further starting structures brought those anions together, or moved one towards the empty site. The most promising new structures, if any, were also relaxed in r²SCAN, and count where it finds them clearly lower. A still lower one isn't ruled out. That near the valence-band top, and at so high a charge, (+4/+3) may not lie in the gap at all, given the error of the correction for the cell's size.", "These further numbers aren't settled. By DD-RSH-CAM's own states, at +4, +3, +2, −1 and −2, (+3/−1) lies 0.29 eV above the valence-band top.", "At a charge of +3 and +4 it has in effect become As on Mg's site beside a vacancy of As. No barrier to that change was calculated, so a plain vacancy may persist, with other levels. Only the nearest neighbours are listed, so longer bonds may be left out.", "The study in r²SCAN has these doubts, which the hybrid hasn't tested. With the Fermi level at the valence-band top, Ga on Mg's site and a distant vacancy of Ga together cost 0.8 eV less, so there this vacancy may turn into such a pair."]}, "run_times": {"this_property": ["Our DFT code, r²SCAN DFPT permittivity and Born charges with their ground state (8 atoms, 147 k-points, 8×8×8 k-mesh for the density and further k-points of its own for the field's response): 35 s on 16 vCPUs (AMD EPYC).", "Our DFT code, RPA@r²SCAN dielectric matrix at one q-point with its ground state (8 atoms, 4 k-points, 771 empty bands, 150 eV screening cutoff): 13 s on 16 vCPUs (AMD EPYC).", "Our DFT code, DD-RSH-CAM single point (8 atoms, 75 k-points): 37 s on 16 vCPUs (AMD EPYC).", "Our DFT code, DD-RSH-CAM's screened stand-in single point with band energies (8 atoms, 75 k-points, bands at 2 k-points): 58 s on 16 vCPUs (AMD EPYC).", "Our DFT code, r²SCAN single point (8 atoms, 75 k-points): 7 s on 4 vCPUs (AMD EPYC).", "Our DFT code, HSE06 single point with band energies (8 atoms, 75 k-points, bands at 2 k-points): 46 s on 16 vCPUs (AMD EPYC).", "Our DFT code, r²SCAN single point with band energies (8 atoms, 5×5×5 k-mesh, bands at 4 k-points): 8 s on 4 vCPUs (AMD EPYC).", "Our DFT code, r²SCAN DFPT Γ-point phonons, permittivity and Born charges with their ground state (8 atoms, 147 k-points, 8×8×8 k-mesh for the density and further k-points of its own for the field's response): 46 s on 16 vCPUs (AMD EPYC).", "pydefect, finite-size charge corrections, 48 runs: 2 to 3 s each on 4 vCPUs (AMD EPYC), summing to 97 s.", "Its runs, timed or not, include those on the perfect crystal, and the semilocal search for the defect's structures."]}}